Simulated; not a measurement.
{"material": "amorphous Si₅₀Al₃₈B₁₂ oxynitride with 32% N", "family": "silicate glasses and oxynitrides", "design": {"base": "Si", "second": "B", "second_percent": 12, "third": "Al", "third_percent": 38, "fourth": null, "fourth_percent": 0, "nitrogen": 32}, "nominal_atomic_percent": {"Al": 15.15, "B": 4.78, "N": 19.24, "O": 40.89, "Si": 19.93}, "method": "One cell of this glass, which learned potentials quenched from the melt and DFT then relaxed. One cell's values scatter about the glass's. Springs kept the hot anions from pairing. So fast a quench leaves more disorder than a real glass has, and the composition may really crystallise or unmix. VASP then calculated the cells in r²SCAN+rVV10 at one k-point, without spin. A cell counts as relaxed if no force is over 0.15 eV/Å. A learned potential proposes how the ions follow a strain or a field, and directions in which it slides are pinned. That can leave one cell's modulus a fifth too high. The moduli are Voigt's averages, an upper bound. Neighbours are counted within 1.32 times the cation's usual distance to its three nearest anions, and their means are over the cations. The mean bond length averages each kind of bond's median. The formation energy is from the elements' crystals and molecules, whose runs had their own cutoff and k-meshes, with no correction. The electrons' responses are plain r²SCAN's. The spectrum is of independent electrons on a finer mesh, with the empty bands raised by HSE06's shift. Tauc's line is fitted where α is 30,000 to 200,000 per cm, and no gap is given where it ends well below the cells' lowest transitions. The index is at 633 nm, from ε∞ in a finite field, with that spectrum's dispersion.", "check_against_measurements": {"summary": "Against measurements on dense films and bulk glasses of oxides and oxynitrides, this method's mean error, and its root-mean-square error in a change, were: density 1% low and 5% (45 cases); Young's modulus 18% low and 21% (29 cases); index 1% high and 3% (34 cases); dielectric constant κ 3% low and 37% (76 cases); Tauc gap 13% low and 23% (31 cases, and 1 with no value). Over amorphous materials of all sorts, they were 1% high and 2% for 50 bond lengths, and 1% high and 13% for 53 coordination numbers. No formation energy or thermal conductivity was compared.", "properties": {"density": {"bar": "met", "least_change_taken_as_resolved": "12%"}, "Young's modulus": {"bar": "missed, with an error in a change of 21% (23% among films), against a bar of 11% and 64% for predicting no change", "least_change_taken_as_resolved": "26%"}, "refractive index": {"bar": "missed, with an error in a change of 4.1% among films, against a bar of 3.5% and 19% for predicting no change", "least_change_taken_as_resolved": "7%"}, "dielectric constant κ": {"bar": "missed, with an error in a change of 37% (45% among films), against a bar of 15% and 90% for predicting no change", "least_change_taken_as_resolved": "57%"}, "Tauc gap": {"bar": "missed, with an error in a change of 23%, against a bar of 9% and 39% for predicting no change", "least_change_taken_as_resolved": "26%"}, "mean bond length": {"bar": "missed, with an error in a change of 2.7% among films, against a bar of 2% and 22% for predicting no change", "least_change_taken_as_resolved": "4%"}, "mean coordination number": {"bar": "missed, with an error in a change of 13% (15% among films), against a bar of 10% and 69% for predicting no change", "least_change_taken_as_resolved": "17%"}}}, "caution": "Some of these results are doubtful; see the notes after them.", "atoms_in_the_cell": {"Al": 16, "B": 5, "N": 19, "O": 41, "Si": 19}, "density_g_per_cm3": 2.838, "youngs_modulus_gpa": 118.738, "mean_coordination": 4.0, "mean_bond_length_angstrom": 1.722, "formation_energy_ev_per_atom": -2.326, "bulk_modulus_gpa": 92.437, "shear_modulus_gpa": 46.169, "failures": [], "structure_from_the_learned_potential": {"cubic_cell_side_angstrom": 10.455, "positions_angstrom": {"Al": [[0.997, 0.003, 5.117], [2.982, 5.39, 7.525], [6.518, 1.627, 2.485], [6.041, 5.548, 0.581], [1.272, 4.198, 2.061], [7.826, 8.97, 1.148], [4.031, 3.03, 1.357], [3.425, 1.264, 3.322], [9.697, 8.178, 9.541], [1.535, 2.474, 7.384], [9.662, 2.239, 5.39], [1.554, 6.776, 2.717], [9.632, 5.973, 0.514], [4.485, 2.67, 6.147], [5.571, 5.724, 5.898], [0.765, 4.989, 5.495]], "B": [[10.014, 1.35, 9.099], [10.132, 8.964, 3.109], [8.371, 10.179, 8.426], [5.859, 2.303, 8.736], [5.836, 6.181, 8.166]], "N": [[8.387, 4.627, 0.322], [9.623, 9.838, 1.959], [5.232, 7.127, 1.276], [6.223, 7.09, 7.13], [0.723, 2.195, 9.011], [7.146, 4.888, 5.271], [2.98, 9.631, 8.214], [10.45, 3.15, 1.356], [0.057, 6.418, 9.3], [3.736, 9.545, 0.395], [2.765, 7.396, 10.118], [4.979, 1.205, 9.399], [4.171, 4.361, 5.427], [8.63, 4.719, 7.814], [6.552, 5.758, 9.316], [0.994, 5.828, 1.186], [0.744, 9.209, 10.036], [1.631, 5.115, 3.832], [4.689, 1.333, 1.852]], "O": [[0.228, 7.789, 3.161], [2.926, 7.786, 2.413], [6.434, 10.058, 0.866], [5.86, 9.589, 4.54], [9.873, 1.76, 3.752], [2.361, 4.993, 9.115], [4.009, 5.447, 2.968], [8.438, 9.477, 9.612], [5.595, 7.072, 4.296], [4.404, 1.267, 4.889], [7.621, 9.665, 7.41], [6.571, 5.477, 2.567], [3.203, 1.797, 7.28], [2.675, 7.047, 6.994], [9.7, 1.044, 10.411], [2.375, 3.275, 0.753], [3.142, 3.067, 3.127], [1.801, 4.133, 6.712], [8.615, 4.137, 2.964], [5.166, 0.105, 6.995], [9.898, 9.784, 4.249], [5.09, 4.14, 0.722], [0.656, 1.532, 6.103], [8.86, 7.539, 7.89], [9.785, 4.003, 5.448], [8.831, 7.545, 0.58], [5.583, 2.708, 7.472], [7.867, 8.088, 5.38], [6.207, 3.032, 3.499], [1.144, 9.179, 6.271], [0.084, 6.238, 6.457], [7.799, 2.151, 1.422], [6.951, 2.912, 9.311], [8.127, 2.448, 6.177], [1.484, 0.906, 0.988], [9.214, 0.785, 8.141], [4.771, 5.403, 7.636], [7.529, 0.527, 3.424], [2.082, 0.363, 3.836], [7.444, 8.29, 2.773], [3.58, 9.113, 5.591]], "Si": [[1.046, 2.359, 0.284], [8.261, 4.063, 6.249], [2.456, 9.049, 9.74], [7.144, 4.324, 3.647], [6.793, 8.323, 4.207], [4.756, 10.19, 5.493], [9.083, 0.488, 3.242], [7.557, 8.089, 6.984], [8.786, 3.399, 1.479], [1.651, 6.114, 10.011], [2.56, 8.639, 6.788], [4.039, 0.535, 8.093], [0.218, 10.376, 0.66], [5.256, 6.44, 2.803], [7.621, 4.429, 9.239], [3.751, 7.913, 1.007], [3.277, 4.482, 4.028], [4.994, 0.253, 0.479], [9.716, 6.086, 7.805]]}}, "structure_relaxed_by_dft": {"cubic_cell_side_angstrom": 10.434, "positions_angstrom": {"Al": [[0.984, 10.42, 5.11], [2.976, 5.36, 7.513], [6.493, 1.636, 2.502], [6.137, 5.516, 0.614], [1.295, 4.185, 2.07], [7.807, 8.947, 1.129], [4.046, 3.044, 1.344], [3.398, 1.258, 3.294], [9.668, 8.153, 9.531], [1.538, 2.463, 7.349], [9.643, 2.236, 5.356], [1.558, 6.772, 2.717], [9.613, 5.951, 0.53], [4.489, 2.663, 6.123], [5.55, 5.717, 5.898], [0.761, 4.998, 5.488]], "B": [[9.99, 1.361, 9.071], [10.102, 8.954, 3.105], [8.329, 10.168, 8.44], [5.863, 2.285, 8.707], [5.81, 6.168, 8.163]], "N": [[8.321, 4.628, 0.355], [9.601, 9.831, 1.954], [5.254, 7.106, 1.258], [6.179, 7.089, 7.127], [0.722, 2.202, 8.975], [7.14, 4.9, 5.272], [2.978, 9.6, 8.195], [0.005, 3.168, 1.335], [0.049, 6.397, 9.286], [3.745, 9.515, 0.387], [2.761, 7.375, 10.096], [4.978, 1.194, 9.371], [4.17, 4.357, 5.416], [8.624, 4.697, 7.806], [6.547, 5.742, 9.294], [0.999, 5.816, 1.191], [0.74, 9.188, 10.013], [1.632, 5.116, 3.828], [4.678, 1.337, 1.847]], "O": [[0.237, 7.787, 3.164], [2.953, 7.75, 2.404], [6.424, 10.037, 0.875], [5.8, 9.559, 4.476], [9.845, 1.781, 3.708], [2.338, 4.964, 9.096], [4.013, 5.417, 2.948], [8.413, 9.461, 9.631], [5.586, 7.052, 4.286], [4.377, 1.269, 4.861], [7.553, 9.653, 7.444], [6.578, 5.479, 2.57], [3.201, 1.789, 7.254], [2.655, 7.018, 6.988], [9.684, 1.057, 10.392], [2.393, 3.281, 0.74], [3.109, 3.064, 3.114], [1.797, 4.124, 6.688], [8.613, 4.136, 2.973], [5.155, 0.092, 6.955], [9.855, 9.783, 4.248], [5.154, 4.115, 0.737], [0.652, 1.52, 6.075], [8.823, 7.532, 7.888], [9.77, 3.997, 5.44], [8.813, 7.519, 0.591], [5.587, 2.694, 7.443], [7.834, 8.103, 5.385], [6.194, 3.044, 3.504], [1.118, 9.139, 6.262], [0.065, 6.247, 6.438], [7.806, 2.124, 1.455], [6.969, 2.879, 9.28], [8.105, 2.432, 6.14], [1.497, 0.913, 0.97], [9.18, 0.782, 8.126], [4.748, 5.382, 7.634], [7.49, 0.536, 3.453], [2.066, 0.342, 3.821], [7.457, 8.286, 2.77], [3.556, 9.079, 5.572]], "Si": [[1.056, 2.374, 0.266], [8.242, 4.05, 6.241], [2.452, 9.029, 9.728], [7.143, 4.33, 3.655], [6.776, 8.311, 4.191], [4.727, 10.166, 5.459], [9.042, 0.505, 3.223], [7.514, 8.088, 6.986], [8.776, 3.39, 1.492], [1.645, 6.093, 9.995], [2.544, 8.61, 6.778], [4.037, 0.523, 8.065], [0.219, 10.362, 0.655], [5.244, 6.432, 2.786], [7.603, 4.409, 9.218], [3.771, 7.883, 0.988], [3.27, 4.479, 4.024], [4.989, 0.256, 0.477], [9.685, 6.079, 7.79]]}}, "notes_on_the_results": {"known_limit": "Over the 6 cells of amorphous Si₅₀Al₃₈B₁₂ oxynitride with 32% N, 3 of the 29 B atoms have only two neighbours. The learned potential's fast quench often leaves such atoms, so boron's coordination here, and the properties that depend on it, needn't be a real glass's."}, "run_times": ["melt and quench on the learned potential PET-MAD-S 1.6 (with VASP's single points, to correct its pressure), 6 runs (98 to 103 atoms): 5,064 to 6,744 s each on 4 vCPUs (AMD EPYC).", "r²SCAN+rVV10 relaxation in VASP, 6 runs (98 to 103 atoms): 227 to 540 s each on 16 vCPUs (AMD EPYC, Intel Xeon).", "r²SCAN response to a field in VASP, 4 runs (98 to 103 atoms): 809 to 1,735 s each on 16 vCPUs (AMD EPYC).", "r²SCAN+rVV10 force constants in VASP, 4 runs (98 to 103 atoms): 384 to 766 s each on 16 vCPUs (AMD EPYC).", "r²SCAN+rVV10 elastic constants in VASP, 6 runs (98 to 103 atoms): 533 to 1,935 s each on 16 vCPUs (AMD EPYC).", "HSE06 levels in VASP, 4 runs (98 to 103 atoms): 105 to 137 s each on 16 vCPUs (AMD EPYC).", "r²SCAN optical spectrum in VASP, 4 runs (98 to 103 atoms): 380 to 875 s each on 16 vCPUs (AMD EPYC, Intel Xeon)."]}